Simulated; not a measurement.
{"title": "H₂O replacing NH₂ on (*N)₃Si(NH₂), on amorphous Si₃N₄ with 4.3 NH₂ and 4.3 NH per nm², at site 3", "sort": "exchange of an end group", "process": "chemical etching, by neutral molecules or atoms in a vacuum, with no ions, light or solvent", "equation": "(*N)₃Si(NH₂) + H₂O(g) → (*N)₃Si(OH) + NH₃(g)", "notation": "A star marks an atom that is bound to the rest of the solid, a dot a dangling bond, and (g) one molecule or atom in the gas.", "surface": "amorphous Si₃N₄ with 4.3 NH₂ and 4.3 NH per nm². The values are those of this slab's site 3 alone, and a glass's other sites can differ widely, even with the same formula.", "molecules": ["H₂O, water"], "series": [{"series": "A molecule breaks one of a surface atom's bonds (the proton's relay: none; the surface: amorphous Si₃N₄ with 4.3 NH₂ and 4.3 NH per nm²; the site: 3; the bond: to NH₂; the atom's end groups: (NH₂); the atom's bonds to the solid: 3)", "what_changes": "the etchant", "here": "H₂O"}, {"series": "A molecule breaks one of a surface atom's bonds (the etchant: H₂O; the proton's relay: none; the atom's end groups: (NH₂); the atom's bonds to the solid: 3; the kind of bond: an end group's)", "what_changes": "the surface and its site", "here": "amorphous Si₃N₄ with 4.3 NH₂ and 4.3 NH per nm²; site 3; (*N)₃Si(NH₂); bond to NH₂"}], "method": {"slab": "The slab was cut from a glass that learned NEP potentials quenched from the melt, and that r²SCAN+rVV10 relaxed to zero stress. Its lower part is held, and the cut bonds there are capped with H. The learned PET-MAD-S 1.6 annealed both the glass and the slab's top, and r²SCAN+rVV10 then chose among several forms. For this record DFT relaxed all but the 39 held atoms of the slab's 105 (Si₃₁N₄₆H₂₈), in a periodic cell of 10.73 by 10.87 Å at 87° (1.16 nm²) that is 25 Å high. The cell's sides and the held atoms' places were set beforehand, with our DFT code, another plane-wave PAW code.", "dft": "Plane-wave PAW DFT in VASP 6.6.1, with a cutoff of 500 eV, the Γ point alone, Gaussian smearing of 0.01 eV and a dipole correction. Each gas is one molecule in a box, at the same cutoff. The PAW datasets are VASP's H_GW, N_GW_new, O_GW_new and Si, whose projectors are applied in real space on slabs. Structures were converged on r²SCAN+rVV10's own forces, to 0.03 eV/Å unless a doubt says otherwise, by our optimiser, in which a learned potential only chooses the next point. Each energy is then a single point from a fresh start, with its total moment held at a whole number. Where a closed shell on a slab had orbitals that polarise easily, or a narrow gap, a start with opposed moments was tried too, and a triplet if that won, if the gap was narrow or, in r²SCAN+rVV10, if one atom had filled and empty levels close together. A molecule with a small gap was tried at other total moments. Other methods began from r²SCAN+rVV10's moments, and on a slab kept an open shell's total. The lowest state is given, and that search can miss a lower one. The values in HSE06-D3(BJ), rev-vdW-DF2 and RPBE are such single points on r²SCAN+rVV10's structures, and not those methods' own minima or saddles. RPBE has no dispersion term, so can put a state that dispersion binds, as it does a large adsorbed molecule, far too high. Short launches in RPBE start each run, seed its spins, and print the charges of r²SCAN+rVV10's orbitals, which they then hold still. Their energies and forces, of which VASP can warn, aren't used. HSE06's exact exchange is on VASP's coarser grid (PRECFOCK = Fast), which by an estimate puts about 1% of such cases off by 0.02 to 0.05 eV, or over 10% of a small value.", "search": "Paths were searched with the potential PET-MAD (PET-MAD-S 1.6, learned from r²SCAN without spin), with D3(BJ) added. From 1 choice of reacting atoms it relaxed 164 poses with the bonds half made, tried to climb from 14 of them to saddles, and drove the bonds from 16 other starts, and found 29 paths, repeats included. 3 of the lowest paths were then tried in DFT. The record gives one that runs downhill from the gas if there is one, and otherwise the lowest, preferring those without side reactions. Each saddle has a negative curvature in DFT, and was followed down on both sides. A lower path, or another reaction altogether, may exist. Any barrier between the gas and the path's start wasn't searched for in DFT. Beside those counts, a second search from 24 new starts, with another learned potential, offered DFT one further path. The path that is given came from it. The lowest product was also sought by a second search, from new starts.", "zero_point_terms": "They are harmonic, from the vibrations of 10 atoms at and around the reacting bonds, with all the others held. DFT's are from central differences of 0.03 Å, which soften the turning of an X–H, so that a free H₂'s or HF's reads up to about 200i cm⁻¹. "}, "known_errors": ["Where 17 saddles from the same search were set against experiments, mostly for small molecules on silicon and metals, r²SCAN+rVV10's energy from the gas was off by 0.38 eV on average (70% of their mean size), and too low in 16. Against seven measured activation energies of eliminations from silanes, halodisilanes and germanes in the gas, r²SCAN+rVV10 with zero-point terms was off by 0.18 eV on average (8%), and missed our mark on the changes between like reactions (0.28 eV off, or about 100% of their mean size). On those molecules ωB97M-V (7%) and CCSD(T) (5%) met our marks. The highest step of one atom's removal didn't predict the measured activation energies of eight whole etches of Si and SiO₂, and missed our mark. Three of those, all by halogens or their atoms, had a stage for which no path to a stable product was found, and the other five were off by 0.8 eV on average (about 80%). These checks, and any counts of repeated searches, are from calculations in our DFT code, another code. The quickest 26 of 28 steps that were searched afresh in both codes had the same sort of outcome, though in one a search found only a part of the path. Their r²SCAN+rVV10 barriers and other energies differed by a mean 0.018 eV (under 2%), and by at most 0.05 eV but for two reaction energies (0.13 and 0.28 eV), whose searches probably found different products. The other 2 weren't compared.", "In a random 44 steps with a whole barrier, a harder search from another seed moved that by a mean 0.04 eV (3%), and lowered no highest saddle by over 0.05 eV, but in two it found only a barrier 0.3 or 0.5 eV (5 or 48%) higher. Of eight with a partial or stray path, it lowered one by 1.05 eV (75% of those barriers' mean). Of 11 with no barrier, it gave a saddle in one. ", "Energies are electronic ones, extrapolated to no smearing, with no zero-point, thermal or entropy terms and no spin–orbit coupling. They hold for this slab and coverage, and the slab's size wasn't varied for this case."], "doubts": ["This is one patch of 1.2 nm² of one glass, whose sites differ from each other and from other patches'. Its top has tetrahedra that share an edge, which may be unusually reactive."], "reacting_bonds": {"mechanism_searched": "The reacting Si atom gains OH, and the N atom from which it parts gains H.", "site_and_mechanism": "directly", "bonds_to_form": ["Si63–O106", "N97–H107"], "bonds_to_break": ["O106–H107", "Si63–N97"]}, "outcome": "Two saddles were found on the path.", "values": [{"quantity": "barrier", "definition": "The energy of saddle 1 less that of the path's start. It's the path's largest rise from a minimum to a later saddle.", "eV": {"r²SCAN+rVV10": 1.58, "HSE06-D3(BJ)": 1.68, "rev-vdW-DF2": 1.46, "RPBE": 1.65}, "agreement": "The slab's 3 methods with dispersion span 0.22 eV, or 14% of r²SCAN+rVV10's value.", "zero_point_term_to_add_eV": {"r²SCAN+rVV10": -0.01}}, {"quantity": "saddle's energy from the gas", "definition": "The energy of saddle 1 less that of the reactants apart. It's negative where the saddle lies below the gas's level.", "eV": {"r²SCAN+rVV10": 0.84, "HSE06-D3(BJ)": 0.97, "rev-vdW-DF2": 0.77, "RPBE": 1.39}, "agreement": "The slab's 3 methods with dispersion agree on the sign, and span 0.20 eV, or 24% of r²SCAN+rVV10's value. RPBE, without dispersion, has the same sign as r²SCAN+rVV10.", "zero_point_term_to_add_eV": {"r²SCAN+rVV10": 0.09}}, {"quantity": "reverse barrier", "definition": "The energy of saddle 1 less that of the path's end. It's the largest such rise on the way back from the path's end.", "eV": {"r²SCAN+rVV10": 1.65, "HSE06-D3(BJ)": 1.7, "rev-vdW-DF2": 1.51, "RPBE": 1.98}, "agreement": "The slab's 3 methods with dispersion span 0.19 eV, or 12% of r²SCAN+rVV10's value.", "zero_point_term_to_add_eV": {"r²SCAN+rVV10": 0.01}}, {"quantity": "adsorption energy", "definition": "The energy of the path's start less that of the reactants apart. It's negative where the gas binds, before it reacts. Only places near the reacting sites were searched.", "eV": {"r²SCAN+rVV10": -0.74, "HSE06-D3(BJ)": -0.71, "rev-vdW-DF2": -0.69, "RPBE": -0.26}, "agreement": "The slab's 3 methods with dispersion agree on the sign, and span 0.05 eV, or 7% of r²SCAN+rVV10's value. RPBE, without dispersion, has the same sign as r²SCAN+rVV10.", "zero_point_term_to_add_eV": {"r²SCAN+rVV10": 0.11}}, {"quantity": "reaction energy", "definition": "The energy of the products apart less that of the reactants apart. It's negative where the step releases energy. The surface after was relaxed from this path's end, and may not be in its lowest form.", "eV": {"r²SCAN+rVV10": -0.56, "HSE06-D3(BJ)": -0.49, "rev-vdW-DF2": -0.52, "RPBE": -0.6}, "agreement": "The slab's 3 methods with dispersion agree on the sign, and span 0.07 eV, or 13% of r²SCAN+rVV10's value. RPBE, without dispersion, has the same sign as r²SCAN+rVV10.", "zero_point_term_to_add_eV": {"r²SCAN+rVV10": 0.03}}, {"quantity": "reaction energy before anything leaves", "definition": "The energy of the path's end less that of the reactants apart.", "eV": {"r²SCAN+rVV10": -0.81, "HSE06-D3(BJ)": -0.73, "rev-vdW-DF2": -0.74, "RPBE": -0.59}, "agreement": "The slab's 3 methods with dispersion agree on the sign, and span 0.08 eV, or 10% of r²SCAN+rVV10's value. RPBE, without dispersion, has the same sign as r²SCAN+rVV10.", "zero_point_term_to_add_eV": {"r²SCAN+rVV10": 0.08}}, {"quantity": "desorption energy of what leaves", "definition": "The energy of the products apart less that of the path's end. It includes the surface's relaxation afterwards, and no barrier to it was searched for.", "eV": {"r²SCAN+rVV10": 0.25, "HSE06-D3(BJ)": 0.24, "rev-vdW-DF2": 0.22, "RPBE": -0.01}, "agreement": "The slab's 3 methods with dispersion agree on the sign, and span 0.03 eV, or 12% of r²SCAN+rVV10's value.", "zero_point_term_to_add_eV": {"r²SCAN+rVV10": -0.05}}], "rate_constants": {"about": "log₁₀ of rates in s⁻¹ over one saddle at one site, by harmonic transition-state theory. Each takes its method's energies, and r²SCAN+rVV10's quantum vibrations of the atoms that the zero-point terms cover, with those under 50 cm⁻¹ raised to that. The spread is that of the methods with dispersion. It isn't the whole error, since tunnelling, other paths, anharmonic motion and the other atoms' entropy are left out. None is given where a barrier is too low for the theory, or from a molecule that the method binds by under 3kT. They haven't been checked against measurements, and aren't rates of growth or etching.", "tables": [{"of": "From the gas over saddle 1. It's for a free site and an ideal gas at 1 Torr, and holds while adsorbed molecules mostly desorb again. None is given where they would mostly fill the site.", "rates": [{"celsius": 25, "log10_per_second": {"r²SCAN+rVV10": null, "HSE06-D3(BJ)": null, "rev-vdW-DF2": -12.5, "RPBE": -22.9}}, {"celsius": 250, "log10_per_second": {"r²SCAN+rVV10": -7.3, "HSE06-D3(BJ)": -8.5, "rev-vdW-DF2": -6.6, "RPBE": -12.5}, "spread_in_decades": 1.9}, {"celsius": 600, "log10_per_second": {"r²SCAN+rVV10": -3.8, "HSE06-D3(BJ)": -4.5, "rev-vdW-DF2": -3.3, "RPBE": -6.9}, "spread_in_decades": 1.2}]}, {"of": "From the path's start over saddle 1. The molecule can desorb instead, so this doesn't rank gases by how readily they react.", "rates": [{"celsius": 25, "log10_per_second": {"r²SCAN+rVV10": -14.5, "HSE06-D3(BJ)": -16.3, "rev-vdW-DF2": -12.4, "RPBE": -15.7}, "spread_in_decades": 3.9}, {"celsius": 250, "log10_per_second": {"r²SCAN+rVV10": -3.3, "HSE06-D3(BJ)": -4.3, "rev-vdW-DF2": -2.1, "RPBE": -3.9}, "spread_in_decades": 2.2}, {"celsius": 600, "log10_per_second": {"r²SCAN+rVV10": 2.7, "HSE06-D3(BJ)": 2.1, "rev-vdW-DF2": 3.4, "RPBE": null}, "spread_in_decades": 1.3}]}, {"of": "Backwards from the path's end over saddle 1. The molecule can desorb instead, so this doesn't rank gases by how readily they react.", "rates": [{"celsius": 25, "log10_per_second": {"r²SCAN+rVV10": -17.1, "HSE06-D3(BJ)": -18.0, "rev-vdW-DF2": -14.7, "RPBE": null}, "spread_in_decades": 3.3}, {"celsius": 250, "log10_per_second": {"r²SCAN+rVV10": -5.4, "HSE06-D3(BJ)": -5.9, "rev-vdW-DF2": -4.0, "RPBE": null}, "spread_in_decades": 1.9}]}]}, "notes": ["A separate search over sites and conformers found no product of this equation alone that lies more than 0.05 eV below this path's."], "states": {"about": "All of these are r²SCAN+rVV10's, unless a key names another method. An atom's number is its place in the cell, and a bonded neighbour is any atom within about 1.3 times the sum of the covalent radii, which at a saddle can be a mere contact. Energies count from the surface before the step, with any arriving gas far away. An imaginary wavenumber is from DFT's curvature along a direction that the optimiser's model gave, so its size is roughly a lower limit. Stiff vibrations are the harmonic ones above 1300 cm⁻¹, of the atoms around the reacting bonds alone. A slab's gap and edges are those of the whole thin slab at its k-points, surface states and underside included, so they aren't the material's own. Where a molecule has no bound empty level, its LUMO is a state of its box. The dipole is the whole cell's, and is positive where its positive end is on top. Bader's charges are from VASP's smooth valence density, in basins that critic2 found, and in tests lay up to 0.23 e from those of our DFT code (about 6% of Si's, and 10% of H's). ", "in_order": [{"state": "the surface before the step", "is": "a minimum", "lengths_Å": {"Si63–N97": 1.72}, "stiff_vibrations_per_cm": [1545, 3506, 3606], "bonded_neighbours_Å": {"Si63": "N97 1.72, N66 1.75, N53 1.77, N45 1.77", "N97": "H98 1.01, H99 1.01, Si63 1.72"}, "bader_charges_e": {"Si63": 3.08, "N97": -1.66}, "gap_eV": {"r²SCAN+rVV10": 3.74, "HSE06-D3(BJ)": 4.34}, "band_edges_from_the_vacuum_eV": {"r²SCAN+rVV10": {"highest_filled": -4.52, "lowest_empty": -0.78}, "HSE06-D3(BJ)": {"highest_filled": -5.17, "lowest_empty": -0.83}}, "dipole_e_Å": 0.48}, {"state": "the arriving gas", "is": "a molecule of H₂O", "lengths_Å": {"O106–H107": 0.96}, "stiff_vibrations_per_cm": [1629, 3778, 3882], "bonded_neighbours_Å": {"O106": "H107 0.96, H108 0.96", "H107": "O106 0.96"}, "bader_charges_e": {"O106": -1.25, "H107": 0.62}, "homo_lumo_gap_eV": {"r²SCAN+rVV10": 7.19, "HSE06-D3(BJ)": 7.95}}, {"state": "the path's start", "is": "a minimum", "energy_eV": -0.74, "lengths_Å": {"Si63–O106": 3.94, "N97–H107": 2.01, "O106–H107": 0.98, "Si63–N97": 1.74}, "stiff_vibrations_per_cm": [1549, 1690, 3453, 3476, 3549, 3587], "bonded_neighbours_Å": {"Si63": "N97 1.74, N66 1.75, N53 1.76, N45 1.77", "N97": "H98 1.01, H99 1.02, Si63 1.74", "O106": "H108 0.97, H107 0.98", "H107": "O106 0.98"}, "bader_charges_e": {"Si63": 3.08, "N97": -1.64, "O106": -1.31, "H107": 0.63, "sum over the atoms from the gas": -0.06}, "gap_eV": {"r²SCAN+rVV10": 3.88, "HSE06-D3(BJ)": 4.59}, "dipole_e_Å": 0.24}, {"state": "saddle 1", "is": "a saddle", "energy_eV": 0.84, "lengths_Å": {"Si63–O106": 2.25, "N97–H107": 1.08, "O106–H107": 1.55, "Si63–N97": 1.88}, "angles_deg": {"H107–O106–Si63": 69, "N97–Si63–O106": 69, "O106–H107–N97": 128, "Si63–N97–H107": 93}, "imaginary_wavenumber_per_cm": 329, "stiff_vibrations_per_cm": [1504, 1667, 2609, 3216, 3489, 3724], "bonded_neighbours_Å": {"N97": "H98 1.02, H99 1.03, H107 1.08, Si63 1.88", "O106": "H108 0.97, Si63 2.25", "H107": "N97 1.08"}, "bader_charges_e": {"Si63": 3.05, "N97": -1.57, "O106": -1.35, "H107": 0.57}, "gap_eV": {"r²SCAN+rVV10": 3.7, "HSE06-D3(BJ)": 4.36}, "dipole_e_Å": 0.42}, {"state": "intermediate 1", "is": "a minimum", "energy_eV": 0.46, "lengths_Å": {"Si63–O106": 1.73, "N97–H107": 1.01, "O106–H107": 1.98, "Si63–N97": 2.08}}, {"state": "saddle 2", "is": "a saddle", "energy_eV": 0.47, "lengths_Å": {"Si63–O106": 1.7, "N97–H107": 1.01, "O106–H107": 1.96, "Si63–N97": 2.31}, "angles_deg": {"H107–O106–Si63": 92, "N97–Si63–O106": 70, "O106–H107–N97": 99, "Si63–N97–H107": 98}, "stiff_vibrations_per_cm": [1632, 1698, 3259, 3502, 3573, 3628], "bonded_neighbours_Å": {"N97": "H107 1.01, H98 1.01, H99 1.02, Si63 2.31", "O106": "H108 0.97, Si63 1.70", "H107": "N97 1.01"}, "bader_charges_e": {"Si63": 3.07, "N97": -1.38, "O106": -1.46, "H107": 0.47}, "gap_eV": {"r²SCAN+rVV10": 3.57, "HSE06-D3(BJ)": 4.25}, "dipole_e_Å": 0.51}, {"state": "the path's end", "is": "a minimum", "energy_eV": -0.81, "lengths_Å": {"Si63–O106": 1.66, "N97–H107": 1.02, "O106–H107": 2.09, "Si63–N97": 4.33}, "stiff_vibrations_per_cm": [1638, 1673, 3402, 3527, 3570, 3747], "bonded_neighbours_Å": {"N97": "H99 1.01, H98 1.01, H107 1.02", "O106": "H108 0.97, Si63 1.66", "H107": "N97 1.02"}, "bader_charges_e": {"Si63": 3.11, "N97": -1.28, "O106": -1.47, "H107": 0.46}, "gap_eV": {"r²SCAN+rVV10": 3.79, "HSE06-D3(BJ)": 4.4}, "dipole_e_Å": 0.42}, {"state": "the surface after the step", "is": "a minimum", "lengths_Å": {"Si63–O106": 1.65}, "stiff_vibrations_per_cm": [3767], "bonded_neighbours_Å": {"O106": "H108 0.96, Si63 1.65"}, "bader_charges_e": {"Si63": 3.11, "O106": -1.48}, "gap_eV": {"r²SCAN+rVV10": 3.82, "HSE06-D3(BJ)": 4.46}, "band_edges_from_the_vacuum_eV": {"r²SCAN+rVV10": {"highest_filled": -4.69, "lowest_empty": -0.87}, "HSE06-D3(BJ)": {"highest_filled": -5.34, "lowest_empty": -0.87}}, "dipole_e_Å": 0.37}, {"state": "the leaving gas", "is": "a molecule of NH₃", "lengths_Å": {"N97–H107": 1.01}, "stiff_vibrations_per_cm": [1662, 1665, 3449, 3570, 3573], "bonded_neighbours_Å": {"N97": "H99 1.01, H98 1.01, H107 1.01", "H107": "N97 1.01"}, "bader_charges_e": {"N97": -1.21, "H107": 0.41}, "homo_lumo_gap_eV": {"r²SCAN+rVV10": 6.21, "HSE06-D3(BJ)": 6.76}}]}, "structures": {"about": "Positions in Å of the reacting groups and the atoms that hold them, with the vacuum along +z. The minima and saddles are r²SCAN+rVV10's. The slab is periodic in its plane, so two bonded atoms may be printed a cell apart."}, "run_times": ["search for the step's paths with the learned potential PET-MAD and D3(BJ) (108 atoms): 3,826 s on 16 vCPUs (AMD EPYC).", "starts for a second search with the learned potential PET-MAD and D3(BJ) (108 atoms): 413 s on 8 vCPUs (AMD EPYC).", "searches for saddles and their ends with a learned potential, and not DFT (108 atoms): 131 s on one shared H100.", "single points on a second search's paths with the learned potential PET-MAD and D3(BJ) (108 atoms): 88 s on 4 vCPUs (AMD EPYC).", "r²SCAN+rVV10 relaxation in VASP, with the learned potential PET-MAD choosing the steps, 10 runs (104 to 108 atoms): 198 to 363 s each on 32 vCPUs (AMD EPYC).", "r²SCAN+rVV10 single point in VASP, after a rough start in RPBE, 15 runs (104 to 108 atoms): 155 to 439 s each on 32 vCPUs (AMD EPYC, Intel Xeon).", "r²SCAN+rVV10 relaxation of a molecule in VASP, with the learned potential PET-MAD choosing the steps, 3 runs (3 to 4 atoms): 79 to 91 s each on 8 vCPUs (AMD EPYC).", "r²SCAN+rVV10 single point of a molecule in VASP, after a rough start in RPBE, 3 runs (3 to 4 atoms): 80 to 98 s each on 8 vCPUs (AMD EPYC, Intel Xeon).", "r²SCAN+rVV10 search for saddles and their ends in VASP, with the learned potential PET-MAD choosing the steps (108 atoms): 4,680 s on 32 vCPUs (AMD EPYC).", "search for the lowest product with the learned potential PET-MAD and D3(BJ) (108 atoms): 446 s on 16 vCPUs (AMD EPYC).", "first guesses at the step's saddles with the learned potential PET-MAD and D3(BJ) (108 atoms): 352 s on 16 vCPUs (AMD EPYC).", "relaxations with a learned potential, and not DFT (104 atoms): 21 s on one shared H100.", "checks of the proposed structures with the learned potential PET-MAD and D3(BJ) (108 atoms): 47 s on 8 vCPUs (AMD EPYC).", "rev-vdW-DF2 single point of a molecule in VASP, after a rough start in RPBE, 2 runs (3 to 4 atoms): 35 to 38 s each on 8 vCPUs (AMD EPYC, Intel Xeon).", "RPBE single point of a molecule in VASP, after a rough start in RPBE, 2 runs (3 to 4 atoms): 19 to 21 s each on 8 vCPUs (AMD EPYC, Intel Xeon).", "HSE06-D3(BJ) single point of a molecule in VASP, after a rough start in RPBE, 2 runs (3 to 4 atoms): 25 to 27 s each on 8 vCPUs (AMD EPYC, Intel Xeon).", "rev-vdW-DF2 single point in VASP, after a rough start in RPBE, 6 runs (104 to 108 atoms): 106 to 186 s each on 16 vCPUs (AMD EPYC, Intel Xeon).", "RPBE single point in VASP, after a rough start in RPBE, 6 runs (104 to 108 atoms): 88 to 143 s each on 16 vCPUs (AMD EPYC, Intel Xeon).", "HSE06-D3(BJ) single point in VASP, after a rough start in RPBE, 6 runs (104 to 108 atoms): 152 to 241 s each on 32 vCPUs (AMD EPYC, Intel Xeon).", "r²SCAN+rVV10 force constants by finite differences in VASP, 6 runs (104 to 108 atoms): 1,562 to 3,242 s each on 32 vCPUs (AMD EPYC).", "r²SCAN+rVV10 force constants by finite differences in VASP, 2 runs (3 to 4 atoms): 425 to 456 s each on 8 vCPUs (AMD EPYC, Intel Xeon)."]}